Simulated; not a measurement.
{"formula": "KYZnCl6", "space_group": "P-31c", "property": "relaxed structure and formation energy", "method": {"name": "r²SCAN+rVV10", "program": "dft"}, "notes": ["A learned potential took the relaxation's first steps, and DFT finished it. No distortion of lower symmetry was looked for, except any that an order of spins or orbitals brings, so the crystal may be unstable against one.", "The hull is built from a list of measured and predicted phases of these elements, in the same method. Most of those were relaxed by a learned potential and then loosely by DFT, which in a few left the potential's cell as it was.", "In our tests the cohesive energies of 22 transition metals missed by 0.4 eV per atom on average, and a compound carries its elements' errors in proportion.", "Our list of phases has no other structure of this formula, so none was compared.", "The gap of a halide in r²SCAN+rVV10 is typically 25 to 35% too narrow, by our tests."], "structure": {"cell": {"a": 6.63, "c": 13.246}, "sites": [["K", "2b", 0, 0, 0], ["Y", "2c", "1/3", "2/3", 0.25], ["Zn", "2d", "2/3", "1/3", 0.25], ["Cl", "12i", 0.0195, 0.3793, 0.6405]], "relaxed_in": "r²SCAN+rVV10", "before_relaxation": {"source": "a calculated one from the Alexandria database", "space_group": "P-31c", "cell": {"a": 6.722, "c": 13.931}, "sites": [["K", "2b", 0, 0, 0], ["Y", "2c", "1/3", "2/3", 0.25], ["Zn", "2d", "2/3", "1/3", 0.25], ["Cl", "12i", 0.0175, 0.381, 0.6445]]}}, "values": {"formation_energy_eV_per_atom": -2.181, "energy_above_hull_meV_per_atom": 38, "cohesive_energy_eV_per_atom": 3.83, "band_gap_eV": 5.01, "gap_is_direct": true, "least_direct_gap_eV": 5.01, "density_g_per_cm3": 2.67, "volume_Å3_per_atom": 28.01, "magnetic_order": "none", "dimensions_of_bonding": 3, "is_polar": false, "nearest_neighbours_Å": {"Zn–Cl": 2.47, "Y–Cl": 2.64, "K–Cl": 3.08}, "neighbours": {"K": "6 Cl at 3.08 Å [KCl₆ octahedron]", "Y": "6 Cl at 2.64 Å [YCl₆ octahedron, angles 80 to 96°]", "Zn": "6 Cl at 2.47 Å [ZnCl₆ octahedron, angles 86 to 96°]", "Cl": "1 Zn at 2.47 Å, 1 Y at 2.64 Å and 1 K at 3.08 Å"}, "shortest_distances_of_other_pairs_Å": {"Y–Zn": 3.83}, "lowest_mixture_of_other_formulas": [{"formula": "KY2Cl7", "space_group": "P2_1/c", "share_of_atoms": 0.37, "formation_energy_eV_per_atom": -2.654, "structure_is_from": "the Materials Project"}, {"formula": "ZnCl2", "space_group": "P4_2/nmc", "share_of_atoms": 0.333, "formation_energy_eV_per_atom": -1.424, "structure_is_from": "the Materials Project"}, {"formula": "K2YCl5", "space_group": "Pnma", "share_of_atoms": 0.296, "formation_energy_eV_per_atom": -2.572, "structure_is_from": "the Materials Project"}], "energy_above_that_mixture_meV_per_atom": 38}, "notes_on_the_results": {"notes": ["Through its 6 Cl, Y shares edges with 3 Zn. Through its 6 Cl, Zn shares edges with 3 Y. That count leaves out K.", "The formation energy is relative to bcc K, hcp Y (ferromagnetic in r²SCAN+rVV10, unlike the real metal; the moments lower that metal by about 40 meV per Y atom), hcp Zn and Cl₂ molecules.", "No moments survive from a start with parallel spins.", "The band gap is direct, at Γ."], "on_the_method": {"known_error": "On compounds with a large volume per atom in our tests, it missed measured formation enthalpies by 0.06 eV per atom and volumes by 1.7% on average. Its competing phases and elements may have used any of our builds. Put on one zero, their energies agreed within 0.13 meV per atom in nine of ten, but about one magnetic run in fifty ended in another state."}}, "run_times": {"relaxation_and_ground_state": ["The learned potential PET-MAD, first guess at the structure, which DFT may not use (18 atoms): 14 s on 4 vCPUs (Intel Xeon).", "r²SCAN+rVV10 single point (18 atoms, 32 k-points, spin-polarised): 32 s on 4 vCPUs (Intel Xeon).", "r²SCAN+rVV10 single point (18 atoms, 108 k-points): 10 s on 16 vCPUs (Intel Xeon).", "r²SCAN+rVV10 relaxation (18 atoms, 32 k-points, 6 steps): 11 s on 16 vCPUs (Intel Xeon).", "r²SCAN+rVV10 single point with band energies (18 atoms, 32 k-points, bands at 30 k-points): 10 s on 16 vCPUs (AMD EPYC).", "r²SCAN+rVV10 single point with band energies (18 atoms, 32 k-points, bands at 3 k-points): 21 s on 4 vCPUs (Intel Xeon).", "Together these used 13 vCPU-minutes."]}}